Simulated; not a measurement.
{"material": "CaMg₂ on AlGaN₂(0001)", "family": "contacts to nitride semiconductors", "design": {"semiconductor": "AlGaN2", "face": "(0001)", "contact": "CaMg2"}, "name": "CaMg₂ on AlGaN₂(0001)", "semiconductor": "AlGaN2", "semiconductor_face": "(0001)", "contact": "CaMg2", "contact_structure": "relaxed from COD 4313238", "contact_space_group": "P6_3/mmc", "spin": "none, so any magnetic order is left out", "terminating_element": null, "segregated_element": null, "method": "Periodic cells of alternating semiconductor and contact, each with two interfaces and its own orientation of the contact, which takes the strain. The learned potential PET-MAD chose each cell's endings and arrangement. Our DFT code then relaxed all but the semiconductor's middle in r²SCAN (PAW, 480 eV). A barrier joins r²SCAN's Fermi level to the bulk's HSE06 band edges through the electrostatic potential in that middle, with spin–orbit coupling in the valence edge. It is the named face's, and the interface energy is the mean of that face's and the opposite one's. The interface energy is against the bulk semiconductor and the strained contact, whose strain energy is the learned potential's, at the chemical potentials given, which are in the middle of any range that is left free, and against the pure element for any added atoms. That with no reservoir has each cell at the potentials that favour it least, of those that the two crystals allow with the difference between the two mixed elements held as given. A relaxation has settled once its forces are under 0.12 eV/Å and the next step promises under 0.03 eV, or once they are under 0.35 eV/Å and two steps have gained under 0.03 eV.", "check_against_measurements": {"summary": "This method failed its comparison with measurements on such contacts. Against published electron barriers of 13 contacts on GaN and AlN, it was 1.16 eV off (root mean square), though studies of n-type and p-type layers differ by more than that among themselves. Within one study, the difference between two contacts was 1.00 eV off, which is worse than the 0.42 eV of predicting none. AlGaN₂, BN, most compounds and interface energies are unchecked. That comparison came before the search was made to favour stoichiometric faces, and a rerun of most of its cases was still worse than predicting none. The calculated gaps of GaN and AlN are 3.15 and 5.61 eV, against a measured 3.43 (Liu et al., MRS Proceedings) and 6.02 (Physical Review B 82, 075208, 2010). So these values are this method's, and aren't known to be a real contact's.", "properties": {}}, "notes": ["across this face the ordered alloy is a stack of pure planes, and each face is tried with only three of its four endings, so which parent compound's layer the contact meets, and a surplus of up to a plane, needn't be a preference", "on this polar face the barrier is rough, as the potential's slope in the semiconductor's middle is followed in a straight line to the face", "every interface is clean and at 0 K; the search lets the outer 3 to 4 Å of each crystal mix, which for a reactive metal can take up most or all of the contact, as that may be only 11 Å thick", "the search is short and can miss the lowest arrangement, and the barriers have no image lowering or band bending", "the k-mesh is shifted to leave out the zone's centre, so states at a band's very edge aren't sampled; a negative barrier means that the Fermi level lies in the band, and its size is rough", "VASP supplied the band edges' small steps from the k-mesh to the true extrema, and the spin–orbit shift", "the two mixed elements' chemical potentials differ as the energies of formation of AlN and GaN do, or as nearly as the contact allows", "in choosing the cells, any more or less N than a stoichiometric face has was priced at whichever end of the semiconductor's range of chemical potentials favours it least", "AlGaN₂ is an ordered crystal, which stands for the alloy with equal parts", "the search could add or remove outer atoms, so the element that meets the contact needn't be the one that usually ends this face"], "caution": "Some of these results are doubtful; see the notes after them.", "electron_barrier_eV": 1.12, "hole_barrier_eV": 3.07, "hse06_band_gap_eV": 4.18, "interface_energy_J_per_m2": 0.43, "interface_energy_with_no_reservoir_J_per_m2": 0.57, "values_are": "means over the cells", "cells_without_a_result": 0, "barrier_standard_error_eV": 0.27, "barrier_standard_error_is": "from the 0.27 eV by which such a contact's cells usually scatter", "chemical_potentials_against_the_elements_eV": {"Al": -2.6, "Ga": -0.65, "N": -0.65, "Ca": -0.2, "Mg": -0.1}, "cells": [{"contact_face": "(0001)", "contact_strains_percent": [1.0, 1.0], "area_angstrom2": 34.3, "formula": "Al16Ca9Ga20Mg12N36", "electron_barrier_eV": 1.12, "hole_barrier_eV": 3.07, "interface_energy_J_per_m2": 0.43, "rough_electron_barrier_at_the_opposite_face_eV": 1.26, "k_mesh": [6, 6, 1], "largest_force_eV_per_angstrom": 0.081, "relaxation_settled": true, "thickest_mixed_layer_angstrom": 3.1, "contact_atoms": 21, "contact_atoms_over_3.6_angstrom_from_the_semiconductors": 12, "structure_from_the_learned_potential": {"lattice_angstrom": [[6.291, 0.0, 0.0], [-3.145, 5.448, 0.0], [-1.558, 1.095, 40.67]], "species": ["Mg", "Mg", "Mg", "Ca", "Ca", "Ca", "N", "N", "N", "N", "Ga", "Ga", "Ga", "Ga", "N", "N", "N", "N", "Al", "Al", "Al", "Al", "N", "N", "N", "N", "Ga", "Ga", "Ga", "Ga", "N", "N", "N", "N", "Al", "Al", "Al", "Al", "N", "N", "N", "N", "Ga", "Ga", "Ga", "Ga", "N", "N", "N", "N", "Al", "Al", "Al", "Al", "N", "N", "N", "N", "Ga", "Ga", "Ga", "Ga", "Al", "N", "N", "N", "N", "Al", "Al", "Al", "Mg", "N", "N", "N", "Ga", "Ga", "Ga", "N", "Ca", "Ca", "Ga", "Mg", "Mg", "Mg", "Ca", "Mg", "Ca", "Mg", "Mg", "Mg", "Ca", "Mg", "Ca"], "cartesian_positions_angstrom": [[3.135, 5.449, -15.184], [-0.018, 5.452, -15.181], [1.56, 2.715, -15.183], [4.708, 2.72, -13.003], [1.566, 4.539, -12.314], [1.568, 0.907, -12.137], [4.717, 2.723, -10.629], [3.123, 5.434, -10.609], [1.571, 2.745, -10.61], [0.017, 5.436, -10.609], [3.178, 1.835, -9.886], [-0.034, 1.834, -9.886], [-1.574, 4.501, -9.886], [1.571, 4.539, -9.722], [3.148, 1.816, -7.925], [-1.572, 4.537, -7.924], [-0.002, 1.817, -7.924], [1.573, 4.539, -7.839], [4.718, 2.723, -7.322], [0.016, 0.008, -7.308], [1.573, 2.706, -7.308], [3.13, 0.009, -7.308], [0.003, 0.003, -5.43], [-1.574, 2.724, -5.438], [3.14, 0.003, -5.429], [1.571, 2.72, -5.43], [1.572, 4.541, -4.761], [3.146, 1.817, -4.754], [-1.574, 4.539, -4.754], [-0.002, 1.817, -4.754], [1.573, 4.54, -2.798], [3.145, 1.816, -2.798], [-1.573, 4.54, -2.798], [0.0, 1.816, -2.798], [0.0, 0.0, -2.226], [-1.573, 2.724, -2.226], [3.145, 0.0, -2.226], [1.573, 2.724, -2.226], [0.0, 0.0, -0.334], [-1.573, 2.724, -0.334], [3.145, 0.0, -0.334], [1.573, 2.724, -0.334], [1.573, 4.54, 0.334], [3.145, 1.816, 0.334], [-1.573, 4.54, 0.334], [0.0, 1.816, 0.334], [1.573, 4.54, 2.3], [3.145, 1.816, 2.3], [-1.573, 4.54, 2.3], [0.0, 1.816, 2.3], [0.0, 0.0, 2.872], [-1.573, 2.724, 2.872], [3.145, 0.0, 2.872], [1.573, 2.724, 2.872], [-0.002, 0.006, 4.953], [-1.58, 2.711, 4.773], [3.144, 0.025, 4.76], [1.577, 2.71, 4.773], [1.499, 4.501, 5.376], [3.144, 1.822, 5.463], [-1.502, 4.502, 5.376], [-0.002, 1.892, 5.413], [3.144, 5.419, 7.243], [3.146, 1.831, 7.41], [-0.001, 1.81, 7.529], [-1.551, 4.527, 7.372], [1.549, 4.527, 7.372], [4.652, 2.771, 8.072], [1.637, 2.77, 8.07], [3.144, 0.011, 7.988], [-0.001, 1.426, 9.736], [3.144, -0.018, 9.821], [1.585, 2.686, 9.953], [4.704, 2.687, 9.957], [1.441, 4.457, 10.744], [-1.443, 4.458, 10.747], [3.143, 1.742, 10.71], [3.144, 5.336, 11.053], [-0.003, 1.995, 12.416], [3.146, 4.065, 13.296], [3.146, 0.042, 12.941], [0.003, 3.844, 15.377], [1.591, 1.108, 15.344], [4.703, 1.105, 15.346], [3.151, 3.823, 17.231], [0.006, 2.0, 17.882], [3.15, 0.19, 18.509], [-1.579, 2.921, 20.415], [0.005, 0.175, 20.418], [1.588, 2.918, 20.417], [3.15, 0.186, 22.314], [0.005, 2.003, 22.949], [3.151, 3.819, 23.642]]}, "structure_relaxed_in_r2scan": {"lattice_angstrom": [[6.291, 0.0, 0.0], [-3.145, 5.448, 0.0], [-1.557, 1.17, 40.581]], "species": ["Mg", "Mg", "Mg", "Ca", "Ca", "Ca", "N", "N", "N", "N", "Ga", "Ga", "Ga", "Ga", "N", "N", "N", "N", "Al", "Al", "Al", "Al", "N", "N", "N", "N", "Ga", "Ga", "Ga", "Ga", "N", "N", "N", "N", "Al", "Al", "Al", "Al", "N", "N", "N", "N", "Ga", "Ga", "Ga", "Ga", "N", "N", "N", "N", "Al", "Al", "Al", "Al", "N", "N", "N", "N", "Ga", "Ga", "Ga", "Ga", "Al", "N", "N", "N", "N", "Al", "Al", "Al", "Mg", "N", "N", "N", "Ga", "Ga", "Ga", "N", "Ca", "Ca", "Ga", "Mg", "Mg", "Mg", "Ca", "Mg", "Ca", "Mg", "Mg", "Mg", "Ca", "Mg", "Ca"], "cartesian_positions_angstrom": [[3.147, 5.462, -15.165], [0.009, 5.459, -15.183], [1.576, 2.74, -15.165], [4.717, 2.732, -13.04], [1.572, 4.55, -12.333], [1.572, 0.915, -12.155], [4.718, 2.727, -10.621], [3.127, 5.441, -10.577], [1.573, 2.75, -10.577], [0.019, 5.441, -10.578], [3.18, 1.84, -9.888], [-0.035, 1.84, -9.888], [-1.573, 4.503, -9.888], [1.573, 4.543, -9.73], [3.148, 1.82, -7.905], [-1.572, 4.54, -7.905], [-0.002, 1.82, -7.904], [1.573, 4.543, -7.832], [4.718, 2.726, -7.322], [0.015, 0.011, -7.313], [1.573, 2.71, -7.313], [3.131, 0.011, -7.313], [0.004, 0.004, -5.422], [-1.573, 2.725, -5.426], [3.142, 0.004, -5.422], [1.573, 2.721, -5.422], [1.573, 4.541, -4.765], [3.146, 1.818, -4.758], [-1.573, 4.54, -4.758], [-0.001, 1.818, -4.758], [1.573, 4.54, -2.798], [3.145, 1.816, -2.798], [-1.573, 4.54, -2.798], [0.0, 1.816, -2.798], [0.0, 0.0, -2.226], [-1.573, 2.724, -2.226], [3.145, 0.0, -2.226], [1.573, 2.724, -2.226], [0.0, 0.0, -0.334], [-1.573, 2.724, -0.334], [3.145, 0.0, -0.334], [1.573, 2.724, -0.334], [1.573, 4.54, 0.334], [3.145, 1.816, 0.334], [-1.573, 4.54, 0.334], [0.0, 1.816, 0.334], [1.573, 4.54, 2.3], [3.145, 1.816, 2.3], [-1.573, 4.54, 2.3], [0.0, 1.816, 2.3], [0.0, 0.0, 2.872], [-1.573, 2.724, 2.872], [3.145, 0.0, 2.872], [1.573, 2.724, 2.872], [-0.002, 0.0, 4.775], [-1.563, 2.705, 4.77], [3.144, -0.002, 4.757], [1.559, 2.705, 4.769], [1.565, 4.524, 5.404], [3.143, 1.813, 5.42], [-1.569, 4.525, 5.403], [-0.002, 1.806, 5.477], [3.142, 5.318, 7.934], [3.139, 1.813, 7.372], [-0.006, 1.786, 7.518], [-1.562, 4.511, 7.343], [1.556, 4.509, 7.344], [4.649, 2.749, 8.008], [1.629, 2.748, 8.012], [3.142, -0.012, 7.936], [-0.013, 1.693, 9.744], [3.144, -0.004, 9.774], [1.601, 2.728, 9.946], [4.667, 2.73, 9.939], [1.539, 4.565, 10.606], [-1.54, 4.56, 10.606], [3.139, 1.765, 10.634], [3.144, 5.24, 9.812], [0.057, 2.48, 12.407], [3.168, 4.113, 13.524], [3.111, 0.181, 12.829], [0.026, 4.066, 15.397], [1.6, 1.307, 15.336], [4.73, 1.304, 15.341], [3.172, 3.964, 17.274], [0.02, 2.152, 17.924], [3.174, 0.322, 18.515], [-1.56, 3.026, 20.425], [0.052, 0.268, 20.421], [1.639, 3.014, 20.422], [3.173, 0.28, 22.282], [0.029, 2.094, 22.917], [3.177, 3.901, 23.615]]}}], "notes_on_the_results": {"notes": ["in cell 1 one or more of the contact's atoms have at least four N neighbours, as in their nitride, which the mixed layer's thickness can miss; the barrier is that of this reacted interface", "in its cell the two crystals have mixed, so the interface isn't abrupt: the barrier there is that of the mixed layer found, and not of the contact's own crystal and face, and the interface energy includes the heat of that reaction, as far as this thin cell and short search let it go", "the search could add or remove atoms at the chemical potentials given, as if from a reservoir, and the interface energy includes what that gained; had the two crystals been their only source, with pure elements left over or the alloy's proportions shifted, the same cells would give 0.57 J/m², or less if those elements reacted in turn"]}, "run_times": ["structure search with the learned potential PET-MAD (93 atoms): 358 s on 16 vCPUs (AMD EPYC).", "r²SCAN relaxation in our DFT code (93 atoms): 329 s on 16 vCPUs (AMD EPYC).", "r²SCAN single point in our DFT code (93 atoms): 292 s on 16 vCPUs (AMD EPYC)."]}